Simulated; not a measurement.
{"formula": "CaGa2O4", "space_group": "Pna2_1", "property": "point defect", "of": {"defect": "Ga on Ca's site", "site": ["Ca", "4a", 0.1796, 0.4933, 0.0482]}, "method": {"name": "DD-RSH-CAM supercell at one k-point, with the atoms held where r²SCAN left them after a search in PBEsol, and corrected for its size", "program": "VASP 6.6.1, with our DFT code for the band gap and the permittivities, and pydefect 0.10.1 for the correction", "known_error": "This sort of defect wasn't checked systematically, but donors' levels deeper than 0.1 eV were 0.4 eV from measured ones on average, and anion vacancies' 0.2 eV."}, "notes": ["Charges from +1 to −1 were calculated, in a supercell of 112 atoms whose images lie 12.0 Å apart. There, at one mean-value k-point, away from Γ, VASP relaxed twelve defect structures with PBEsol, and then, with r²SCAN, the best at each charge that the defect held. A relaxation stops, often at its first step in the second functional, once it is predicted to gain under 4 meV more in the first or 8 meV in the second, and that gain is counted. One that runs out of steps may have up to 50 meV left. The size correction (after Kumagai and Oba) uses a static permittivity of 10.7 to 12.6 by axis. Of two sites it is on the one that is lowest at a charge of +1, by 0.87 eV in PBEsol. Its other charges were started only there, and on another site its levels may differ.", "Only the nearest neighbours are listed, so longer bonds may be left out.", "In our tests on nine oxides of Zn, Cd or main-group metals, DD-RSH-CAM's gap was always wider than the measured one, by 0.7 eV on average. So this gap may be too wide, and levels may lie nearer one edge or both than is given.", "The remaining notes are on the crystal's structure and ground state.", "The gap in r²SCAN is typically 20 to 30% too narrow, by our tests."], "caution": "Some of these results are doubtful; see the notes after them.", "structure": {"cell": {"a": 10.329, "b": 7.727, "c": 9.133}, "sites": [["Ca", "4a", 0.1144, 0.0027, 0], ["Ca", "4a", 0.1796, 0.4933, 0.0482], ["Ga", "4a", 0.094, 0.6853, 0.6717], ["Ga", "4a", 0.1166, 0.2838, 0.6729], ["Ga", "4a", 0.129, 0.6917, 0.3448], ["Ga", "4a", 0.1517, 0.2399, 0.3458], ["O", "4a", 0.0314, 0.4764, 0.6081], ["O", "4a", 0.0423, 0.2404, 0.8529], ["O", "4a", 0.047, 0.1729, 0.1944], ["O", "4a", 0.0921, 0.1338, 0.5157], ["O", "4a", 0.1798, 0.6578, 0.8443], ["O", "4a", 0.1974, 0.4706, 0.3193], ["O", "4a", 0.2058, 0.7455, 0.5223], ["O", "4a", 0.2037, 0.7946, 0.1789]], "relaxed_in": "r²SCAN", "starting_structure": "a measured one from the Crystallography Open Database"}, "values": {"host_band_gap_eV": 6.75, "stable_charges": [1, -1], "further_charges_may_be_stable": true, "transition_levels": [{"charges": "+1/-1", "above_valence_band_eV": 5.68, "below_conduction_band_eV": 1.06}]}, "ground_state": {"method": "r²SCAN", "program": "our DFT code", "energy_above_hull_meV_per_atom": 0, "magnetic_order": "none"}, "notes_on_the_results": {"notes": ["VASP then ran DD-RSH-CAM on three of the defect's structures and on the perfect cell, with the atoms held. Those are the states that were stable in r²SCAN or might become so, and the hybrid hasn't tested any other charge. The valence-band top is the perfect cell's highest level, moved by r²SCAN's step from its k-point to the true top, and the gap of 6.7 eV is DD-RSH-CAM's by our DFT code. DD-RSH-CAM's share of exact exchange falls from 100% at short range to 30% at long range, which is the inverse of the crystal's electronic permittivity, and is half way between at 0.3 Å.", "As the Fermi level rises through the gap, the defect's charge seems to go from +1 to −1. (+1/−1) lies 5.68 eV above the valence-band top and 1.06 eV below the conduction-band bottom. It takes more than one electron at once (negative U), and there the charge 0 lies 0.24 eV higher.", "Counting from the valence-band top, the study from r²SCAN's energies, in HSE06's gap of 4.9 eV, has (+1/0) at 4.11 eV; (0/−1) unsettled at 4.55 eV. That puts (+1/0) 0.76 eV below HSE06's conduction-band bottom. That study's energy at a charge of 0 isn't plain r²SCAN's, whose self-interaction tends to spread a carrier. The trapped electron's energy is taken from its orbital, as calculated in the same structure without that carrier. Not all of that study's levels are settled.", "At a charge of +1, it has 6 O at 1.99 to 2.32 Å, where Ca had 6 O at 2.26 to 2.63 Å, and lies 0.4 Å off the site. At a charge of −1, it has 3 O at 2.15 to 2.31 Å, where Ca had 6 O at 2.26 to 2.63 Å (of which 3 O are now 2.90 to 2.97 Å away).", "With self-interaction taken out, the study in r²SCAN traps an electron 0.76 eV from the conduction-band bottom, at a charge of 0. Methods can differ by half an eV or more on such a carrier, even on one structure.", "The study in r²SCAN has these doubts, which the hybrid hasn't tested. A separate search, for the crystal's doping limits, found this defect lower, with a formation energy at the valence-band top of 6.08 eV at a charge of −1, though perhaps on another site. So a stable charge or a level may be missing or wrong here."]}, "run_times": {"this_property": ["Our DFT code, r²SCAN DFPT permittivity and Born charges with their ground state (56 atoms, 3×3×3 k-mesh, further k-points of its own for the field's response): 88 s on 16 vCPUs (AMD EPYC).", "Our DFT code, RPA@r²SCAN dielectric matrix at one q-point with its ground state (56 atoms, 1 k-point, 3,041 empty bands, 100 eV screening cutoff): 2.8 min on 16 vCPUs (AMD EPYC).", "Our DFT code, DD-RSH-CAM single point (56 atoms, 8 k-points): 4.6 min on 32 vCPUs (AMD EPYC).", "Our DFT code, r²SCAN single point (56 atoms, 3×3×3 k-mesh): 32 s on 4 vCPUs (AMD EPYC 9R05).", "Our DFT code, HSE06 single point (56 atoms, 8 k-points): 94 s on 32 vCPUs (AMD EPYC).", "Our DFT code, r²SCAN single point with band energies (56 atoms, 36 k-points, bands at 4 k-points): 30 s on 16 vCPUs (Intel Xeon).", "Our DFT code, r²SCAN DFPT Γ-point phonons, permittivity and Born charges with their ground state (56 atoms, 3×3×3 k-mesh, further k-points of its own for the field's response): 15 min on 16 vCPUs (Intel Xeon).", "pydefect, finite-size charge corrections, 16 runs: 2 to 6 s each on 4 vCPUs, summing to 43 s.", "Its runs, timed or not, include those on the perfect crystal, and the semilocal search for the defect's structures."]}}